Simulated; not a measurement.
{"formula": "La2Ag2O2SeS", "space_group": "P4mm", "property": "Seebeck coefficient against doping and temperature", "of": {"carriers": "electrons"}, "method": {"name": "Boltzmann equation at a constant relaxation time, on r²SCAN's bands with spin–orbit coupling", "program": "The DFT code and BoltzTraP2 26.3.1", "known_error": "In our only tests with gaps over 1 eV in r²SCAN, on three oxides and TiCoSb, whose gaps reach 2.2 eV, it fell short of all 14 measured coefficients, typically by a third. Our checks add no k-points between the lines that a note describes, so a value can occasionally be off by several times what they show, above all where many bands cross near an edge, as in a supercell."}, "notes": ["Each mass is that of one parabolic band with as many electrons and the same conductivity or Seebeck coefficient.", "The values without an axis are for grains of all orientations side by side.", "While one sign of carrier conducts, the coefficient depends on how the relaxation time changes with energy, and not on its length. The second set of values has scattering in proportion to the density of states, which in doped crystals missed measurements by more, nearly always falling short, and sometimes had the wrong sign.", "The highest power factor is sought among the dopings of 10¹⁷ to 10²¹ per cm³ that give the coefficient the carriers' own sign, and leave the Fermi level within 0.5 eV of the gap.", "Doping only moves the Fermi level in the static crystal's bands, which is crude at 10²¹ per cm³. Phonon drag and polarons are left out, and whether the crystal can be so doped or so heated isn't calculated.", "The remaining notes are on the crystal's structure and ground state.", "r²SCAN puts Cu's and Ag's filled d levels too high, so such a compound's gap is typically 0.6 to 1.1 eV too narrow, and can close."], "caution": "Some of these results are doubtful; see the notes after them.", "structure": {"cell": {"a": 4.099, "c": 9.262}, "sites": [["Ag", "2c", 0.5, 0, 0], ["La", "1a", 0, 0, 0.3545], ["La", "1b", 0.5, 0.5, 0.6179], ["O", "2c", 0.5, 0, 0.4868], ["Se", "1a", 0, 0, 0.7983], ["S", "1b", 0.5, 0.5, 0.1865]], "relaxed_in": "r²SCAN", "starting_structure": "a calculated one from the Open Quantum Materials Database"}, "values": {"net_doping_per_cm3": [1e+18, 1e+19, 1e+20, 1e+21], "seebeck_coefficient_microvolt_per_K": {"300 K": [-357, -172, -52, null], "600 K": [-451, -258, -99, null], "900 K": [-509, -314, -139, null]}, "seebeck_coefficient_with_scattering_by_density_of_states_microvolt_per_K": {"300 K": [-306, -126, -18, null], "600 K": [-392, -199, -44, null], "900 K": [-443, -248, -72, null]}, "seebeck_coefficient_by_axis_microvolt_per_K": {"a": {"300 K": [-357, -173, -53, null], "600 K": [-453, -260, -103, null], "900 K": [-513, -318, -146, null]}, "c": {"300 K": [-356, -171, -49, null], "600 K": [-447, -254, -90, null], "900 K": [-498, -302, -120, null]}}, "conductivity_over_relaxation_time_1e18_per_ohm_m_s": {"300 K": [0.076, 0.74, 5.8, null], "600 K": [0.067, 0.66, 5.4, null], "900 K": [0.058, 0.56, 4.8, null]}, "conductivity_over_relaxation_time_by_axis_1e18_per_ohm_m_s": {"a": {"300 K": [0.081, 0.79, 6.3, null], "600 K": [0.072, 0.7, 5.9, null], "900 K": [0.063, 0.62, 5.3, null]}, "c": {"300 K": [0.066, 0.64, 4.9, null], "600 K": [0.057, 0.56, 4.4, null], "900 K": [0.048, 0.46, 3.7, null]}}, "undoped_seebeck_coefficient_microvolt_per_K": {"900 K": -426}, "undoped_seebeck_coefficient_with_scattering_by_density_of_states_microvolt_per_K": {"900 K": -857}, "undoped_seebeck_coefficient_by_axis_microvolt_per_K": {"a": {"900 K": -343}, "c": {"900 K": -698}}, "undoped_conductivity_over_relaxation_time_1e18_per_ohm_m_s": {"900 K": 0.00017}, "undoped_conductivity_over_relaxation_time_by_axis_1e18_per_ohm_m_s": {"a": {"900 K": 0.0002}, "c": {"900 K": 0.00012}}, "undoped_carriers_of_each_sign_per_cm3": {"900 K": 2200000000000000.0}, "fermi_level_above_the_conduction_band_bottom_eV": {"300 K": [-0.04, 0.03, 0.19, null], "600 K": [-0.14, -0.01, 0.18, null], "900 K": [-0.27, -0.09, 0.14, null]}, "conductivity_mass_in_electron_masses": {"300 K": [0.37, 0.38, 0.48, null], "600 K": [0.42, 0.43, 0.52, null], "900 K": [0.49, 0.5, 0.59, null]}, "seebeck_mass_in_electron_masses": {"300 K": [0.34, 0.35, 0.38, null], "600 K": [0.36, 0.36, 0.38, null], "900 K": [0.38, 0.38, 0.39, null]}, "highest_power_factor_over_relaxation_time_1e10_W_per_m_K2_s": {"300 K": 2.3, "600 K": 5.8, "900 K": 9.3}, "doping_at_that_power_factor_per_cm3": {"300 K": 2e+19, "600 K": 5e+19, "900 K": 8e+19}, "seebeck_coefficient_at_that_power_factor_microvolt_per_K": {"300 K": -136, "600 K": -144, "900 K": -157}, "gap_of_these_bands_eV": 1.64}, "ground_state": {"method": "r²SCAN", "program": "dft", "energy_above_hull_meV_per_atom": 1, "magnetic_order": "none"}, "notes_on_the_results": {"notes": ["The bands have a gap of 1.64 eV, against a gap of 1.70 eV without spin–orbit coupling. r²SCAN puts empty f bands too low and filled ones too high, so these results would be unreliable if the narrow f bands of La lay near a band edge, which this calculation doesn't tell.", "Within 0.3 eV of their bottom, the conduction bands have minima at Γ (one valley).", "The sums count the calculated bands' states within 1.2 eV of the band edges, with BoltzTraP2's limit on the Fermi function's argument (fd._FD_XMAX) set to 60. For the second set, our script finds the mean squared velocity at each energy in bins of 0.005 meV, on up to eight randomly shifted k-meshes.", "BoltzTraP2 interpolated the bands from 442 k-points that symmetry leaves distinct, and misses further points near the edges by about 1 meV. The crystal's lattice planes lie up to 9.3 Å apart, so each k-point near a band edge was put on a line of 16 across the zone, at right angles to those planes. As a check, the sums were repeated with lines of half as many, and with a Fourier series that is smoother from one line to the next, each time with other random shifts. That changes the given tables of Seebeck coefficients and conductivities by 1% or less, with a coefficient's size taken as at least 86 μV/K and at most 500.", "The undoped values hang on the gap, and the coefficient above all on the assumption that electrons and holes have the same relaxation time. At 900 K they hold only for a perfect crystal, since a real one's defects can outnumber so few carriers. At 300 and 600 K so few carriers cross the gap that they aren't given.", "A null Seebeck coefficient at one doping is where the Fermi level would lie over 0.5 eV beyond the gap, which wasn't calculated."]}, "run_times": {"this_property": ["r²SCAN+SOC single point with band energies, 3 runs (8 atoms, 64 k-points): from 14 s (bands at 38 k-points) to 19 s (bands at 48 k-points) on 16 vCPUs (AMD EPYC), summing to 48 s.", "r²SCAN+SOC single point with band energies, 2 runs (8 atoms, 64 k-points, bands at 173 k-points): 2.8 to 3.6 min each on 4 vCPUs (Intel Xeon).", "BoltzTraP2, band interpolation and Boltzmann transport, 3 runs (8 atoms, 12 bands): from 20 s (240 irreducible k-points) to 21 s (442 irreducible k-points) on 4 vCPUs (AMD EPYC), summing to 61 s.", "BoltzTraP2, band interpolation and search for valleys (8 atoms, 12 bands, 102 irreducible k-points): 3 s on 4 vCPUs (AMD EPYC).", "Together these used 43 vCPU-minutes."]}}